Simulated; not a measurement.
{"material": "Ga on GaP(110)", "family": "semiconductors under one contact", "design": {"semiconductor": "GaP", "face": "(110)", "contact": "Ga"}, "name": "Ga on GaP(110)", "semiconductor": "GaP", "semiconductor_face": "(110)", "contact": "Ga", "contact_structure": "α-gallium", "contact_space_group": "Cmce", "spin": "none, so any magnetic order is left out", "terminating_element": null, "segregated_element": null, "method": "Periodic cells of alternating semiconductor and contact, each with two interfaces and its own orientation of the contact, which takes the strain. The learned potential PET-MAD chose each cell's endings and arrangement. Our DFT code then relaxed all but the semiconductor's middle in r²SCAN (PAW, 480 eV). A barrier joins r²SCAN's Fermi level to the bulk's HSE06 band edges through the electrostatic potential in that middle, with spin–orbit coupling in the valence edge. It and the interface energy are means of the cell's two interfaces. The interface energy is against the bulk semiconductor and the strained contact, whose strain energy is the learned potential's, at the chemical potentials given, which are in the middle of any range that is left free, and against the pure element for any added atoms. That with no reservoir has each cell at the potentials that favour it least, of those that the two crystals allow. A relaxation has settled once its forces are under 0.12 eV/Å and the next step promises under 0.03 eV, or once they are under 0.35 eV/Å and two steps have gained under 0.03 eV.", "check_against_measurements": {"summary": "The calculated electron barriers were compared with 84 published values, for cleanly laid metals and a few silicides on 16 semiconductors, and their difference between two semiconductors under one contact was 0.42 eV off (root mean square), or 0.38 eV without two partly finished cases. Diamond, SiC, GaN and ZnO were then set aside, as their barriers had been 0.6 to 1.2 eV off in separate checks of changing the contact, and on the other eleven it was 0.30 eV off, against 0.58 eV for predicting none, with barriers that were 0.16 eV too low on average, and nearly 0.4 eV on ZnS, ZnTe and CdTe. The difference between two contacts on one III–V crystal was worse than predicting none, and so was that between two nitrides or other such compounds on Si or Ge. On Ge, counting a later comparison, six of the seven contacts that were calculated under 0.35 eV measure 0.49 to 0.60. The ordered alloys, InAs, GaSb, AlSb, AlP, BP, BAs, BeTe, CdSe, the polar faces of CdS, compound contacts on any of these but Si and Ge, hole barriers, interface energies and the effect of changing the face are unchecked.", "properties": {"electron barrier": {"bar": "missed, with an error in a change of 0.42 eV, against a bar of 0.40 and 1.50 for predicting no change, once two partly finished cases are counted", "least_change_taken_as_resolved": "0.45 eV"}}, "failed": {"a barrier's change between two contacts on one III–V crystal": "an error in a change of 0.22 eV, against a bar of 0.40 and 0.17 for predicting no change", "a barrier's change between two nitrides or other such compounds on Si or Ge": "an error in a change of 0.36 eV, against a bar of 0.40 and 0.26 for predicting no change"}}, "notes": ["every interface is clean and at 0 K; the search lets the outer 3 to 4 Å of each crystal mix, which for a reactive metal can take up most or all of the contact, as that may be only 11 Å thick", "the search is short and can miss the lowest arrangement, and the barriers have no image lowering or band bending", "the k-mesh is shifted to leave out the zone's centre, so states at a band's very edge aren't sampled; a negative barrier means that the Fermi level lies in the band, and its size is rough", "VASP supplied the band edges' small steps from the k-mesh to the true extrema, and the spin–orbit shift"], "caution": "Some of these results are doubtful; see the notes after them.", "electron_barrier_eV": 1.44, "hole_barrier_eV": 0.8, "hse06_band_gap_eV": 2.23, "interface_energy_J_per_m2": 0.82, "interface_energy_with_no_reservoir_J_per_m2": 0.82, "values_are": "means over the cells", "cells_without_a_result": 0, "barrier_standard_error_eV": 0.07, "barrier_standard_error_is": "from the 0.14 eV by which such a contact's cells usually scatter", "chemical_potentials_against_the_elements_eV": {"Ga": 0.0, "P": -1.05}, "cells": [{"contact_face": "(111)", "contact_strains_percent": [6.0, 0.9], "area_angstrom2": 84.0, "formula": "Ga103P55", "electron_barrier_eV": 1.39, "hole_barrier_eV": 0.85, "interface_energy_J_per_m2": 0.69, "k_mesh": [4, 2, 1], "largest_force_eV_per_angstrom": 0.071, "relaxation_settled": true, "thickest_mixed_layer_angstrom": 0.0, "contact_atoms": 47, "contact_atoms_over_3.6_angstrom_from_the_semiconductors": 29, "structure_from_the_learned_potential": {"lattice_angstrom": [[3.854, 5.45, 0.0], [-11.561, 5.45, 0.0], [-1.547, 1.496, 37.627]], "species": ["Ga", "Ga", "Ga", "Ga", "Ga", "Ga", "Ga", "Ga", "Ga", "Ga", "Ga", "Ga", "Ga", "Ga", "Ga", "Ga", "Ga", "Ga", "Ga", "Ga", "Ga", "Ga", "P", "P", "P", "P", "P", "P", "P", "Ga", "Ga", "Ga", "Ga", "Ga", "Ga", "Ga", "Ga", "P", "P", "P", "P", "Ga", "P", "Ga", "P", "Ga", "P", "Ga", "P", "Ga", "P", "Ga", "P", "Ga", "P", "Ga", "P", "Ga", "P", "Ga", "P", "Ga", "P", "Ga", "P", "Ga", "P", "Ga", "P", "Ga", "P", "Ga", "P", "Ga", "P", "Ga", "P", "Ga", "P", "Ga", "P", "Ga", "P", "Ga", "P", "Ga", "P", "Ga", "P", "Ga", "P", "Ga", "P", "Ga", "P", "Ga", "P", "P", "P", "P", "P", "Ga", "Ga", "Ga", "Ga", "Ga", "Ga", "Ga", "Ga", "P", "P", "P", "P", "P", "P", "Ga", "Ga", "Ga", "P", "P", "Ga", "Ga", "Ga", "P", "P", "P", "Ga", "P", "Ga", "Ga", "Ga", "Ga", "Ga", "Ga", "Ga", "Ga", "Ga", "Ga", "Ga", "Ga", "Ga", "Ga", "Ga", "Ga", "Ga", "Ga", "Ga", "Ga", "Ga", "Ga", "Ga", "Ga", "Ga", "Ga", "Ga", "Ga", "Ga", "Ga"], "cartesian_positions_angstrom": [[3.976, 3.981, -15.837], [-1.997, 7.579, -16.086], [-6.111, 7.317, -15.867], [-5.546, 4.668, -15.574], [-4.142, 9.084, -15.597], [-0.473, 2.847, -15.519], [-5.517, 11.246, -15.696], [-2.13, 4.825, -15.198], [1.959, 2.843, -14.583], [-1.607, 6.817, -13.699], [0.223, 4.975, -13.79], [-1.669, 1.43, -13.571], [-3.982, 5.254, -13.562], [-6.495, 6.248, -13.491], [-9.107, 6.162, -13.12], [-4.212, 7.805, -13.421], [-7.616, 10.624, -13.518], [-7.648, 4.374, -11.865], [-5.863, 8.115, -11.526], [-1.853, 8.222, -11.64], [-9.629, 8.083, -11.53], [-1.87, 2.761, -11.55], [0.078, 4.074, -11.587], [-3.779, 4.089, -11.543], [-7.732, 9.459, -11.481], [-1.915, 6.851, -9.7], [-5.782, 6.788, -9.604], [-1.896, 1.381, -9.64], [-9.636, 6.79, -9.563], [-7.729, 5.412, -9.625], [0.024, 5.489, -9.676], [-3.829, 5.479, -9.634], [-7.705, 10.887, -9.594], [-1.908, 8.179, -7.728], [-5.779, 8.17, -7.683], [-1.912, 2.743, -7.71], [-9.65, 8.191, -7.677], [-7.704, 4.067, -7.706], [0.001, 4.121, -7.733], [-3.837, 4.098, -7.719], [-7.71, 9.527, -7.681], [-7.706, 5.446, -5.784], [-5.779, 6.801, -5.77], [-3.845, 5.452, -5.782], [-1.918, 6.818, -5.794], [-0.003, 0.003, -5.769], [-9.64, 6.809, -5.772], [0.006, 5.46, -5.783], [-1.92, 1.374, -5.788], [-5.781, 8.175, -3.854], [-7.708, 4.088, -3.854], [-5.781, 2.725, -3.854], [-3.854, 4.088, -3.854], [1.927, 2.725, -3.854], [-7.708, 9.538, -3.854], [-1.927, 2.725, -3.854], [0.0, 4.088, -3.854], [-7.708, 5.45, -1.927], [-5.781, 6.812, -1.927], [-3.854, 5.45, -1.927], [-1.927, 6.812, -1.927], [0.0, 0.0, -1.927], [-9.634, 6.812, -1.927], [0.0, 5.45, -1.927], [-1.927, 1.362, -1.927], [-5.781, 8.175, 0.0], [-7.708, 4.088, 0.0], [-1.927, 8.175, 0.0], [-3.854, 4.088, 0.0], [1.927, 2.725, 0.0], [-7.708, 9.538, 0.0], [-1.927, 2.725, 0.0], [0.0, 4.088, 0.0], [-7.708, 5.45, 1.927], [-5.781, 6.812, 1.927], [-3.854, 5.45, 1.927], [-1.927, 6.812, 1.927], [0.0, 0.0, 1.927], [-9.634, 6.812, 1.927], [0.0, 5.45, 1.927], [-1.927, 1.362, 1.927], [-5.781, 8.175, 3.854], [-7.708, 4.088, 3.854], [-5.781, 2.725, 3.854], [-3.854, 4.088, 3.854], [1.927, 2.725, 3.854], [-7.708, 9.538, 3.854], [-1.927, 2.725, 3.854], [0.0, 4.088, 3.854], [-7.722, 5.449, 5.773], [-5.789, 6.801, 5.772], [-3.856, 5.447, 5.78], [-1.926, 6.804, 5.774], [-0.003, -0.005, 5.782], [-9.645, 6.814, 5.783], [0.009, 5.454, 5.778], [-1.92, 1.37, 5.79], [-7.723, 4.073, 7.686], [-7.719, 9.526, 7.71], [-3.856, 4.082, 7.706], [0.006, 4.09, 7.699], [-9.644, 8.166, 7.718], [-1.932, 8.173, 7.694], [-5.794, 8.161, 7.699], [-1.921, 2.732, 7.722], [-7.732, 5.426, 9.609], [-7.73, 10.896, 9.627], [0.011, 5.456, 9.628], [-3.852, 5.447, 9.624], [-5.804, 6.778, 9.615], [-9.65, 6.794, 9.649], [-1.923, 6.805, 9.615], [-1.928, 1.38, 9.663], [-7.752, 4.036, 11.516], [-7.749, 9.503, 11.531], [-5.839, 8.151, 11.525], [-1.936, 8.178, 11.529], [-9.67, 8.159, 11.579], [0.025, 4.126, 11.573], [-3.85, 4.065, 11.544], [-1.886, 2.761, 11.599], [-7.763, 5.324, 13.462], [-7.742, 10.813, 13.461], [-9.666, 6.739, 13.499], [-5.869, 6.733, 13.408], [-1.915, 6.793, 13.434], [-3.881, 5.461, 13.418], [-1.873, 1.404, 13.541], [0.058, 5.502, 13.489], [-7.795, 3.896, 15.504], [-1.801, 7.85, 15.529], [-7.411, 9.65, 15.65], [-5.868, 7.572, 15.616], [0.086, 4.274, 15.553], [-10.226, 7.484, 15.69], [-1.498, 2.289, 15.747], [-4.389, 4.659, 15.696], [-5.45, 10.415, 17.283], [-11.821, 6.11, 17.377], [-3.679, 2.541, 17.151], [-2.165, 4.659, 16.997], [-0.736, 8.26, 19.513], [-3.718, 6.986, 16.969], [-6.4, 5.332, 17.278], [2.105, 4.028, 17.39], [-8.03, 7.366, 17.05], [0.092, 5.58, 17.784], [-6.032, 5.006, 19.789], [-5.561, 9.069, 19.756], [3.016, 6.988, 19.713], [-3.553, 5.384, 20.096], [-9.814, 6.199, 19.515], [-1.659, 3.865, 19.446], [-3.294, 7.799, 19.293], [0.135, 7.595, 21.816], [-7.32, 7.283, 19.534], [1.916, 3.341, 19.898], [0.288, 5.502, 20.276]]}, "structure_relaxed_in_r2scan": {"lattice_angstrom": [[3.854, 5.45, 0.0], [-11.561, 5.45, 0.0], [-1.369, 0.986, 37.839]], "species": ["Ga", "Ga", "Ga", "Ga", "Ga", "Ga", "Ga", "Ga", "Ga", "Ga", "Ga", "Ga", "Ga", "Ga", "Ga", "Ga", "Ga", "Ga", "Ga", "Ga", "Ga", "Ga", "P", "P", "P", "P", "P", "P", "P", "Ga", "Ga", "Ga", "Ga", "Ga", "Ga", "Ga", "Ga", "P", "P", "P", "P", "Ga", "P", "Ga", "P", "Ga", "P", "Ga", "P", "Ga", "P", "Ga", "P", "Ga", "P", "Ga", "P", "Ga", "P", "Ga", "P", "Ga", "P", "Ga", "P", "Ga", "P", "Ga", "P", "Ga", "P", "Ga", "P", "Ga", "P", "Ga", "P", "Ga", "P", "Ga", "P", "Ga", "P", "Ga", "P", "Ga", "P", "Ga", "P", "Ga", "P", "Ga", "P", "Ga", "P", "Ga", "P", "P", "P", "P", "P", "Ga", "Ga", "Ga", "Ga", "Ga", "Ga", "Ga", "Ga", "P", "P", "P", "P", "P", "P", "Ga", "Ga", "Ga", "P", "P", "Ga", "Ga", "Ga", "P", "P", "P", "Ga", "P", "Ga", "Ga", "Ga", "Ga", "Ga", "Ga", "Ga", "Ga", "Ga", "Ga", "Ga", "Ga", "Ga", "Ga", "Ga", "Ga", "Ga", "Ga", "Ga", "Ga", "Ga", "Ga", "Ga", "Ga", "Ga", "Ga", "Ga", "Ga", "Ga", "Ga"], "cartesian_positions_angstrom": [[3.878, 3.841, -15.978], [-1.746, 7.503, -16.234], [-6.03, 7.38, -15.83], [-5.379, 4.64, -15.424], [-3.95, 9.102, -15.594], [-0.547, 2.914, -15.485], [-5.789, 10.998, -15.629], [-2.167, 4.927, -15.15], [1.952, 2.781, -14.69], [-1.577, 6.912, -13.691], [0.261, 4.928, -13.808], [-1.791, 1.388, -13.731], [-3.9, 5.276, -13.428], [-6.507, 6.22, -13.542], [-9.143, 6.14, -13.164], [-4.272, 7.79, -13.42], [-7.676, 10.628, -13.572], [-7.688, 4.364, -11.886], [-5.9, 8.093, -11.53], [-1.851, 8.291, -11.604], [-9.648, 8.057, -11.532], [-1.877, 2.691, -11.636], [0.056, 4.044, -11.594], [-3.745, 4.092, -11.456], [-7.77, 9.449, -11.522], [-1.909, 6.857, -9.69], [-5.789, 6.784, -9.593], [-1.905, 1.366, -9.667], [-9.657, 6.777, -9.566], [-7.742, 5.413, -9.638], [0.019, 5.47, -9.689], [-3.824, 5.492, -9.589], [-7.72, 10.87, -9.617], [-1.906, 8.18, -7.726], [-5.781, 8.173, -7.689], [-1.915, 2.723, -7.728], [-9.658, 8.179, -7.685], [-7.702, 4.07, -7.705], [-0.006, 4.112, -7.738], [-3.834, 4.097, -7.695], [-7.718, 9.518, -7.692], [-7.708, 5.446, -5.785], [-5.778, 6.806, -5.772], [-3.844, 5.452, -5.772], [-1.92, 6.821, -5.789], [-0.006, -0.003, -5.778], [-9.64, 6.808, -5.772], [0.0, 5.451, -5.79], [-1.924, 1.368, -5.789], [-5.781, 8.175, -3.854], [-7.708, 4.088, -3.854], [-5.781, 2.725, -3.854], [-3.854, 4.088, -3.854], [1.927, 2.725, -3.854], [-7.708, 9.538, -3.854], [-1.927, 2.725, -3.854], [0.0, 4.088, -3.854], [-7.708, 5.45, -1.927], [-5.781, 6.812, -1.927], [-3.854, 5.45, -1.927], [-1.927, 6.812, -1.927], [0.0, 0.0, -1.927], [-9.634, 6.812, -1.927], [0.0, 5.45, -1.927], [-1.927, 1.362, -1.927], [-5.781, 8.175, 0.0], [-7.708, 4.088, 0.0], [-1.927, 8.175, 0.0], [-3.854, 4.088, 0.0], [1.927, 2.725, 0.0], [-7.708, 9.538, 0.0], [-1.927, 2.725, 0.0], [0.0, 4.088, 0.0], [-7.708, 5.45, 1.927], [-5.781, 6.812, 1.927], [-3.854, 5.45, 1.927], [-1.927, 6.812, 1.927], [0.0, 0.0, 1.927], [-9.634, 6.812, 1.927], [0.0, 5.45, 1.927], [-1.927, 1.362, 1.927], [-5.781, 8.175, 3.854], [-7.708, 4.088, 3.854], [-5.781, 2.725, 3.854], [-3.854, 4.088, 3.854], [1.927, 2.725, 3.854], [-7.708, 9.538, 3.854], [-1.927, 2.725, 3.854], [0.0, 4.088, 3.854], [-7.715, 5.454, 5.774], [-5.783, 6.812, 5.771], [-3.853, 5.453, 5.777], [-1.928, 6.818, 5.778], [-0.008, 0.007, 5.769], [-9.641, 6.818, 5.778], [-0.001, 5.455, 5.781], [-1.93, 1.376, 5.796], [-7.717, 4.095, 7.697], [-7.715, 9.544, 7.685], [-3.853, 4.099, 7.707], [-0.0, 4.109, 7.719], [-9.644, 8.186, 7.698], [-1.93, 8.19, 7.696], [-5.788, 8.178, 7.686], [-1.926, 2.74, 7.732], [-7.725, 5.461, 9.621], [-7.725, 10.918, 9.596], [0.003, 5.481, 9.645], [-3.841, 5.464, 9.631], [-5.784, 6.804, 9.599], [-9.651, 6.823, 9.62], [-1.923, 6.839, 9.623], [-1.923, 1.398, 9.684], [-7.729, 4.089, 11.538], [-7.732, 9.52, 11.478], [-5.8, 8.189, 11.491], [-1.919, 8.225, 11.527], [-9.675, 8.209, 11.528], [0.002, 4.153, 11.591], [-3.83, 4.104, 11.564], [-1.895, 2.764, 11.64], [-7.764, 5.416, 13.483], [-7.726, 10.844, 13.395], [-9.681, 6.802, 13.414], [-5.822, 6.772, 13.358], [-1.903, 6.876, 13.444], [-3.845, 5.499, 13.454], [-1.886, 1.392, 13.596], [0.019, 5.511, 13.539], [-7.799, 4.21, 15.683], [-1.832, 8.051, 15.485], [-7.51, 9.63, 15.539], [-5.775, 7.755, 15.482], [-0.015, 4.238, 15.618], [-10.225, 7.519, 15.596], [-1.441, 2.064, 15.873], [-4.114, 4.648, 15.795], [-5.517, 10.11, 17.679], [-11.628, 5.977, 17.431], [-3.944, 2.433, 17.382], [-2.064, 4.203, 17.316], [-1.274, 8.655, 19.525], [-3.679, 6.994, 16.856], [-6.199, 5.374, 17.485], [2.157, 3.941, 17.311], [-7.958, 7.155, 16.662], [0.133, 5.462, 17.914], [-5.876, 5.818, 20.043], [-5.595, 8.703, 19.998], [3.136, 6.723, 19.777], [-3.345, 5.009, 20.326], [-9.62, 6.02, 19.944], [-1.183, 3.755, 19.753], [-3.576, 7.332, 19.27], [-0.35, 7.735, 21.8], [-7.707, 7.494, 19.119], [1.592, 3.331, 19.848], [0.592, 5.859, 20.383]]}}, {"contact_face": "(111)", "contact_strains_percent": [6.0, 0.9], "area_angstrom2": 84.0, "formula": "Ga103P56", "electron_barrier_eV": 1.5, "hole_barrier_eV": 0.74, "interface_energy_J_per_m2": 0.74, "k_mesh": [4, 2, 1], "largest_force_eV_per_angstrom": 0.081, "relaxation_settled": true, "thickest_mixed_layer_angstrom": 0.0, "contact_atoms": 47, "contact_atoms_over_3.6_angstrom_from_the_semiconductors": 31, "structure_from_the_learned_potential": {"lattice_angstrom": [[-3.854, 5.45, 0.0], [-11.561, -5.45, 0.0], [0.01, -0.921, 38.231]], "species": ["Ga", "Ga", "Ga", "Ga", "Ga", "Ga", "Ga", "Ga", "Ga", "Ga", "Ga", "Ga", "Ga", "Ga", "Ga", "Ga", "Ga", "Ga", "Ga", "P", "P", "P", "Ga", "Ga", "P", "Ga", "Ga", "Ga", "Ga", "P", "P", "Ga", "P", "P", "P", "P", "P", "P", "Ga", "Ga", "Ga", "Ga", "Ga", "Ga", "Ga", "Ga", "P", "P", "P", "P", "Ga", "P", "Ga", "P", "Ga", "P", "Ga", "P", "Ga", "P", "Ga", "P", "Ga", "P", "Ga", "P", "Ga", "P", "Ga", "P", "Ga", "P", "Ga", "P", "Ga", "P", "Ga", "P", "Ga", "P", "Ga", "P", "Ga", "P", "Ga", "P", "Ga", "P", "Ga", "P", "Ga", "P", "Ga", "P", "Ga", "P", "Ga", "P", "Ga", "P", "Ga", "P", "Ga", "P", "Ga", "P", "P", "P", "P", "P", "Ga", "Ga", "Ga", "Ga", "Ga", "Ga", "Ga", "Ga", "P", "P", "P", "P", "P", "Ga", "P", "P", "P", "Ga", "Ga", "Ga", "Ga", "Ga", "Ga", "Ga", "Ga", "Ga", "Ga", "Ga", "Ga", "Ga", "Ga", "Ga", "Ga", "Ga", "Ga", "Ga", "Ga", "Ga", "Ga", "Ga", "Ga", "Ga", "Ga", "Ga", "Ga", "Ga", "Ga", "Ga", "Ga"], "cartesian_positions_angstrom": [[-8.029, -2.012, -18.228], [-10.866, 1.034, -19.338], [-10.636, -3.244, -17.418], [-3.309, -0.283, -18.174], [-13.525, -0.629, -17.044], [-3.672, 2.326, -17.537], [-5.659, 0.356, -17.189], [-11.396, 0.944, -16.882], [-0.955, 0.426, -17.424], [-8.147, 1.602, -16.823], [-7.737, -0.783, -15.82], [-4.104, -1.319, -15.769], [-11.338, -1.309, -15.551], [-1.661, 2.381, -15.767], [-9.157, -2.856, -15.368], [-5.862, 2.501, -15.666], [-10.059, 2.544, -15.35], [-4.016, 4.202, -15.632], [-7.709, 0.094, -13.448], [-9.576, -4.144, -13.43], [-5.761, 1.409, -13.534], [-9.687, 1.377, -13.344], [-3.872, -0.027, -13.616], [-11.512, -0.1, -13.389], [-1.931, 1.374, -13.592], [-3.847, 5.436, -13.518], [-9.634, 2.791, -11.491], [-9.594, -2.744, -11.525], [-5.783, 2.764, -11.599], [-7.712, -1.316, -11.558], [-11.542, -1.427, -11.491], [-1.937, 2.716, -11.616], [-3.85, -1.316, -11.605], [-3.845, 4.107, -11.569], [-9.604, -4.106, -9.607], [-9.632, 1.389, -9.599], [-5.782, 1.389, -9.663], [-1.932, 1.368, -9.662], [-7.71, 0.033, -9.619], [-3.858, 0.02, -9.656], [-11.537, -0.016, -9.598], [-3.845, 5.461, -9.636], [-9.635, 2.742, -7.679], [-5.789, 2.736, -7.723], [-9.612, -2.719, -7.699], [-1.918, 2.736, -7.724], [-7.699, -1.338, -7.692], [-11.539, -1.364, -7.673], [-3.859, -1.342, -7.719], [-3.858, 4.091, -7.716], [-11.565, 0.008, -5.765], [-1.92, 1.366, -5.793], [-7.702, 0.017, -5.769], [-9.632, -4.079, -5.778], [-3.849, 0.008, -5.783], [-9.638, 1.363, -5.769], [0.006, 0.002, -5.781], [-5.774, 1.373, -5.79], [-5.781, -2.725, -3.854], [-11.561, -1.362, -3.854], [-5.781, 2.725, -3.854], [-7.708, -1.362, -3.854], [-1.927, 2.725, -3.854], [-3.854, -1.362, -3.854], [-9.634, -2.725, -3.854], [-3.854, 4.088, -3.854], [-3.854, 0.0, -1.927], [-9.634, 1.362, -1.927], [0.0, 0.0, -1.927], [-5.781, 1.362, -1.927], [-11.561, 0.0, -1.927], [-1.927, 1.362, -1.927], [-7.708, 0.0, -1.927], [-9.634, -4.088, -1.927], [-1.927, 2.725, 0.0], [-3.854, -1.362, 0.0], [-9.634, -2.725, 0.0], [-3.854, 4.088, 0.0], [-5.781, -2.725, 0.0], [-11.561, -1.362, 0.0], [-5.781, 2.725, 0.0], [-7.708, -1.362, 0.0], [-11.561, 0.0, 1.927], [-1.927, 1.362, 1.927], [-7.708, 0.0, 1.927], [-9.634, -4.088, 1.927], [-3.854, 0.0, 1.927], [-9.634, 1.362, 1.927], [0.0, 0.0, 1.927], [-5.781, 1.362, 1.927], [-5.781, -2.725, 3.854], [-11.561, -1.362, 3.854], [-5.781, 2.725, 3.854], [-7.708, -1.362, 3.854], [-1.927, 2.725, 3.854], [-3.854, -1.362, 3.854], [-9.634, -2.725, 3.854], [-3.854, 4.088, 3.854], [-3.866, -0.002, 5.787], [-9.64, 1.357, 5.762], [-0.011, -0.002, 5.787], [-5.781, 1.376, 5.796], [-11.559, -0.009, 5.774], [-1.942, 1.357, 5.775], [-7.703, 0.006, 5.779], [-9.634, -4.103, 5.766], [-3.868, -1.341, 7.741], [-11.567, -1.402, 7.671], [-3.886, 4.094, 7.716], [-7.693, -1.378, 7.692], [-9.622, -2.743, 7.692], [-1.96, 2.727, 7.699], [-5.801, 2.735, 7.738], [-9.628, 2.715, 7.683], [-3.899, 0.018, 9.666], [-11.524, -0.056, 9.6], [-3.894, 5.487, 9.637], [-7.689, 0.029, 9.603], [-9.603, -4.162, 9.582], [-1.983, 1.372, 9.624], [-9.626, 1.345, 9.596], [-5.792, 1.417, 9.706], [-3.899, -1.371, 11.58], [-9.57, -2.846, 11.519], [-11.546, -1.524, 11.454], [-3.874, 4.197, 11.613], [-7.688, -1.407, 11.466], [-2.012, 2.724, 11.565], [-5.793, 2.766, 11.671], [-9.629, 2.652, 11.54], [-3.942, -0.303, 13.7], [-11.248, -0.672, 13.606], [-3.875, 5.369, 13.731], [-9.136, -3.968, 13.739], [-2.134, 1.455, 13.661], [-9.746, 1.299, 13.562], [-8.008, -0.595, 13.654], [-5.677, 1.719, 13.944], [-6.944, 3.582, 15.466], [-11.646, -2.925, 14.832], [-7.145, -2.659, 15.164], [-13.38, -0.846, 15.162], [-5.942, -0.366, 15.486], [-4.34, 3.598, 15.687], [-8.153, 1.265, 15.66], [-9.523, -3.138, 16.326], [-2.838, 1.557, 16.218], [-6.88, 2.825, 17.918], [-12.034, -3.845, 17.272], [-8.727, -0.815, 17.166], [-4.248, -0.266, 17.496], [-13.316, -2.19, 18.768], [-10.268, 2.237, 17.549], [-6.484, -0.907, 18.678], [-4.406, 2.308, 18.357], [-12.933, 0.058, 17.431], [-8.28, 1.028, 18.97], [-3.855, 4.884, 18.407], [-10.426, -2.431, 18.887]]}, "structure_relaxed_in_r2scan": {"lattice_angstrom": [[-3.854, 5.45, 0.0], [-11.561, -5.45, 0.0], [0.11, -0.948, 38.448]], "species": ["Ga", "Ga", "Ga", "Ga", "Ga", "Ga", "Ga", "Ga", "Ga", "Ga", "Ga", "Ga", "Ga", "Ga", "Ga", "Ga", "Ga", "Ga", "Ga", "P", "P", "P", "Ga", "Ga", "P", "Ga", "Ga", "Ga", "Ga", "P", "P", "Ga", "P", "P", "P", "P", "P", "P", "Ga", "Ga", "Ga", "Ga", "Ga", "Ga", "Ga", "Ga", "P", "P", "P", "P", "Ga", "P", "Ga", "P", "Ga", "P", "Ga", "P", "Ga", "P", "Ga", "P", "Ga", "P", "Ga", "P", "Ga", "P", "Ga", "P", "Ga", "P", "Ga", "P", "Ga", "P", "Ga", "P", "Ga", "P", "Ga", "P", "Ga", "P", "Ga", "P", "Ga", "P", "Ga", "P", "Ga", "P", "Ga", "P", "Ga", "P", "Ga", "P", "Ga", "P", "Ga", "P", "Ga", "P", "Ga", "P", "P", "P", "P", "P", "Ga", "Ga", "Ga", "Ga", "Ga", "Ga", "Ga", "Ga", "P", "P", "P", "P", "P", "Ga", "P", "P", "P", "Ga", "Ga", "Ga", "Ga", "Ga", "Ga", "Ga", "Ga", "Ga", "Ga", "Ga", "Ga", "Ga", "Ga", "Ga", "Ga", "Ga", "Ga", "Ga", "Ga", "Ga", "Ga", "Ga", "Ga", "Ga", "Ga", "Ga", "Ga", "Ga", "Ga", "Ga", "Ga"], "cartesian_positions_angstrom": [[-7.959, -1.935, -18.238], [-10.9, 0.989, -19.384], [-10.538, -3.358, -17.469], [-3.39, -0.386, -18.283], [-13.46, -0.779, -17.09], [-3.577, 2.356, -17.668], [-5.64, 0.44, -17.23], [-11.5, 1.004, -16.901], [-1.063, 0.481, -17.537], [-8.154, 1.596, -16.884], [-7.732, -0.798, -15.846], [-4.096, -1.294, -15.801], [-11.316, -1.274, -15.556], [-1.602, 2.337, -15.733], [-9.195, -2.854, -15.322], [-5.861, 2.506, -15.607], [-10.049, 2.547, -15.346], [-4.106, 4.276, -15.744], [-7.72, 0.078, -13.452], [-9.572, -4.162, -13.41], [-5.772, 1.388, -13.508], [-9.674, 1.392, -13.338], [-3.868, -0.033, -13.615], [-11.494, -0.091, -13.391], [-1.917, 1.365, -13.578], [-3.84, 5.404, -13.552], [-9.628, 2.797, -11.485], [-9.604, -2.75, -11.519], [-5.78, 2.756, -11.578], [-7.72, -1.332, -11.554], [-11.545, -1.426, -11.488], [-1.931, 2.71, -11.607], [-3.842, -1.32, -11.6], [-3.84, 4.096, -11.582], [-9.616, -4.108, -9.606], [-9.639, 1.383, -9.603], [-5.778, 1.379, -9.656], [-1.922, 1.36, -9.663], [-7.712, 0.027, -9.625], [-3.849, 0.011, -9.652], [-11.545, -0.015, -9.602], [-3.846, 5.444, -9.644], [-9.634, 2.736, -7.683], [-5.78, 2.727, -7.716], [-9.623, -2.73, -7.692], [-1.922, 2.719, -7.724], [-7.707, -1.351, -7.704], [-11.552, -1.373, -7.685], [-3.853, -1.354, -7.718], [-3.851, 4.085, -7.714], [-11.557, -0.002, -5.771], [-1.925, 1.364, -5.788], [-7.705, 0.004, -5.776], [-9.63, -4.092, -5.772], [-3.85, 0.0, -5.784], [-9.634, 1.365, -5.77], [0.002, -0.004, -5.784], [-5.779, 1.367, -5.784], [-5.781, -2.725, -3.854], [-11.561, -1.362, -3.854], [-5.781, 2.725, -3.854], [-7.708, -1.362, -3.854], [-1.927, 2.725, -3.854], [-3.854, -1.362, -3.854], [-9.634, -2.725, -3.854], [-3.854, 4.088, -3.854], [-3.854, 0.0, -1.927], [-9.634, 1.362, -1.927], [0.0, 0.0, -1.927], [-5.781, 1.362, -1.927], [-11.561, 0.0, -1.927], [-1.927, 1.362, -1.927], [-7.708, 0.0, -1.927], [-9.634, -4.088, -1.927], [-1.927, 2.725, 0.0], [-3.854, -1.362, 0.0], [-9.634, -2.725, 0.0], [-3.854, 4.088, 0.0], [-5.781, -2.725, 0.0], [-11.561, -1.362, 0.0], [-5.781, 2.725, 0.0], [-7.708, -1.362, 0.0], [-11.561, 0.0, 1.927], [-1.927, 1.362, 1.927], [-7.708, 0.0, 1.927], [-9.634, -4.088, 1.927], [-3.854, 0.0, 1.927], [-9.634, 1.362, 1.927], [0.0, 0.0, 1.927], [-5.781, 1.362, 1.927], [-5.781, -2.725, 3.854], [-11.561, -1.362, 3.854], [-5.781, 2.725, 3.854], [-7.708, -1.362, 3.854], [-1.927, 2.725, 3.854], [-3.854, -1.362, 3.854], [-9.634, -2.725, 3.854], [-3.854, 4.088, 3.854], [-3.864, -0.002, 5.778], [-9.636, 1.351, 5.768], [-0.009, 0.002, 5.782], [-5.787, 1.367, 5.784], [-11.56, -0.013, 5.779], [-1.94, 1.362, 5.775], [-7.707, -0.005, 5.776], [-9.632, -4.099, 5.773], [-3.874, -1.362, 7.703], [-11.562, -1.397, 7.691], [-3.873, 4.101, 7.717], [-7.703, -1.374, 7.696], [-9.627, -2.747, 7.702], [-1.952, 2.726, 7.699], [-5.793, 2.737, 7.71], [-9.638, 2.709, 7.69], [-3.894, 0.008, 9.62], [-11.55, -0.048, 9.612], [-3.904, 5.476, 9.642], [-7.692, 0.017, 9.596], [-9.63, -4.154, 9.603], [-1.984, 1.375, 9.623], [-9.639, 1.321, 9.594], [-5.789, 1.4, 9.652], [-3.912, -1.38, 11.52], [-9.592, -2.818, 11.52], [-11.571, -1.501, 11.477], [-3.888, 4.168, 11.609], [-7.67, -1.446, 11.442], [-2.012, 2.706, 11.572], [-5.814, 2.755, 11.606], [-9.615, 2.601, 11.564], [-3.957, -0.292, 13.612], [-11.341, -0.634, 13.634], [-4.001, 5.316, 13.716], [-9.234, -3.828, 13.789], [-2.171, 1.462, 13.681], [-9.694, 1.23, 13.634], [-7.873, -0.558, 13.59], [-5.903, 1.557, 13.787], [-6.744, 3.681, 15.4], [-11.723, -2.95, 14.939], [-7.13, -2.685, 15.21], [-13.428, -0.633, 15.198], [-5.89, -0.413, 15.444], [-4.247, 3.758, 15.943], [-7.997, 1.37, 15.687], [-9.524, -3.022, 16.413], [-2.804, 1.658, 16.218], [-6.927, 2.816, 17.924], [-11.982, -3.743, 17.423], [-8.58, -0.714, 17.174], [-4.191, -0.264, 17.411], [-13.447, -2.232, 18.896], [-10.517, 2.229, 17.683], [-6.261, -0.911, 18.829], [-4.422, 2.266, 18.365], [-12.874, 0.082, 17.556], [-8.181, 0.954, 19.094], [-3.848, 4.979, 18.563], [-10.34, -2.493, 19.088]]}}, {"contact_face": "(001)", "contact_strains_percent": [0.5, -1.5], "area_angstrom2": 84.0, "formula": "Ga120P52", "electron_barrier_eV": 1.43, "hole_barrier_eV": 0.8, "interface_energy_J_per_m2": 0.89, "k_mesh": [4, 4, 1], "largest_force_eV_per_angstrom": 0.068, "relaxation_settled": true, "thickest_mixed_layer_angstrom": 0.0, "contact_atoms": 67, "contact_atoms_over_3.6_angstrom_from_the_semiconductors": 49, "structure_from_the_learned_potential": {"lattice_angstrom": [[-7.707, 0.0, 0.0], [-3.854, -10.9, 0.0], [-1.103, 3.183, 40.735]], "species": ["Ga", "Ga", "Ga", "Ga", "Ga", "Ga", "Ga", "Ga", "Ga", "Ga", "Ga", "Ga", "Ga", "Ga", "Ga", "Ga", "Ga", "Ga", "Ga", "Ga", "Ga", "Ga", "P", "Ga", "P", "P", "P", "P", "P", "P", "P", "Ga", "Ga", "Ga", "Ga", "Ga", "Ga", "Ga", "Ga", "P", "P", "P", "P", "Ga", "P", "Ga", "P", "Ga", "P", "Ga", "P", "Ga", "P", "Ga", "P", "Ga", "P", "Ga", "P", "Ga", "P", "Ga", "P", "Ga", "P", "Ga", "P", "Ga", "P", "Ga", "P", "Ga", "P", "Ga", "P", "Ga", "P", "Ga", "P", "Ga", "P", "Ga", "P", "Ga", "P", "Ga", "P", "Ga", "P", "Ga", "P", "Ga", "P", "Ga", "P", "Ga", "P", "Ga", "P", "P", "P", "P", "P", "Ga", "Ga", "Ga", "Ga", "Ga", "Ga", "Ga", "Ga", "P", "P", "P", "P", "P", "P", "Ga", "P", "Ga", "P", "Ga", "Ga", "Ga", "Ga", "Ga", "Ga", "Ga", "Ga", "Ga", "Ga", "Ga", "Ga", "Ga", "Ga", "Ga", "Ga", "Ga", "Ga", "Ga", "Ga", "Ga", "Ga", "Ga", "Ga", "Ga", "Ga", "Ga", "Ga", "Ga", "Ga", "Ga", "Ga", "Ga", "Ga", "Ga", "Ga", "Ga", "Ga", "Ga", "Ga", "Ga", "Ga", "Ga", "Ga", "Ga", "Ga", "Ga", "Ga", "Ga", "Ga", "Ga"], "cartesian_positions_angstrom": [[-9.345, -9.767, -16.414], [-1.868, -4.315, -16.365], [-5.713, -3.471, -16.326], [-1.834, -0.211, -15.514], [-5.656, -8.489, -16.143], [-3.579, -6.585, -16.31], [-5.912, -5.994, -15.299], [-3.548, -2.236, -15.496], [-5.776, -0.903, -14.902], [-7.948, -2.199, -15.203], [-9.185, -7.383, -15.191], [-9.492, -9.472, -13.699], [-1.678, -3.855, -13.755], [-6.134, -3.898, -13.745], [-5.916, -9.315, -13.716], [-3.726, -0.33, -13.524], [-3.783, -5.373, -13.675], [-7.756, 0.006, -13.389], [-7.858, -5.901, -13.65], [-5.756, -8.118, -11.584], [-9.636, -8.183, -11.541], [-5.785, -2.734, -11.56], [-3.822, -6.76, -11.655], [-1.895, -2.742, -11.545], [-7.707, -1.351, -11.473], [-3.826, -1.421, -11.484], [-7.714, -6.83, -11.502], [-5.763, -9.508, -9.662], [-9.637, -9.536, -9.619], [-5.768, -4.098, -9.642], [-1.916, -4.097, -9.627], [-3.837, -5.455, -9.669], [-3.838, 0.027, -9.624], [-7.708, 0.019, -9.578], [-7.702, -5.438, -9.61], [-5.774, -8.168, -7.712], [-5.768, -2.721, -7.711], [-9.627, -8.166, -7.696], [-1.926, -2.724, -7.701], [-3.848, -6.808, -7.728], [-3.845, -1.352, -7.705], [-7.704, -1.369, -7.685], [-7.699, -6.811, -7.696], [-7.702, -5.445, -5.775], [-9.632, -9.537, -5.778], [-3.851, -5.453, -5.787], [-5.775, -9.534, -5.785], [-3.849, 0.005, -5.775], [-5.774, -4.086, -5.785], [0.003, 0.003, -5.77], [-1.926, -4.09, -5.779], [-5.781, -2.725, -3.854], [-7.708, -6.812, -3.854], [-1.927, -2.725, -3.854], [-3.854, -6.812, -3.854], [-5.781, -8.175, -3.854], [-3.854, -1.362, -3.854], [-9.634, -8.175, -3.854], [-7.708, -1.362, -3.854], [-3.854, 0.0, -1.927], [-5.781, -4.088, -1.927], [0.0, 0.0, -1.927], [-1.927, -4.088, -1.927], [-3.854, -5.45, -1.927], [-5.781, -9.538, -1.927], [-7.708, -5.45, -1.927], [-9.634, -9.538, -1.927], [-5.781, -8.175, 0.0], [-3.854, -1.362, 0.0], [-9.634, -8.175, 0.0], [-7.708, -1.362, 0.0], [-1.927, -2.725, 0.0], [-3.854, -6.812, 0.0], [-5.781, -2.725, 0.0], [-7.708, -6.812, 0.0], [-3.854, -5.45, 1.927], [-5.781, -9.538, 1.927], [-7.708, -5.45, 1.927], [-9.634, -9.538, 1.927], [-7.708, 0.0, 1.927], [-1.927, -4.088, 1.927], [-3.854, 0.0, 1.927], [-5.781, -4.088, 1.927], [-1.927, -2.725, 3.854], [-3.854, -6.812, 3.854], [-5.781, -2.725, 3.854], [-7.708, -6.812, 3.854], [-9.634, -8.175, 3.854], [-7.708, -1.362, 3.854], [-5.781, -8.175, 3.854], [-3.854, -1.362, 3.854], [-7.713, 0.003, 5.772], [-1.934, -4.085, 5.782], [-3.857, -0.009, 5.792], [-5.784, -4.09, 5.772], [-7.715, -5.447, 5.778], [-9.636, -9.546, 5.781], [-3.857, -5.451, 5.777], [-5.789, -9.542, 5.782], [-3.863, -6.83, 7.691], [-7.711, -1.356, 7.694], [-3.861, -1.356, 7.743], [-7.724, -6.826, 7.691], [-5.788, -2.72, 7.689], [-5.796, -8.182, 7.712], [-1.928, -2.719, 7.708], [-9.645, -8.187, 7.711], [-3.853, -5.452, 9.592], [-3.888, 0.035, 9.673], [-7.725, 0.03, 9.603], [-7.71, -5.496, 9.629], [-5.794, -4.136, 9.575], [-1.927, -4.113, 9.619], [-5.798, -9.532, 9.656], [-9.662, -9.508, 9.676], [-7.751, -1.4, 11.459], [-3.915, -1.373, 11.578], [-5.817, -2.741, 11.434], [-3.845, -6.783, 11.523], [-1.977, -2.727, 11.516], [-7.66, -6.879, 11.552], [-5.708, -8.245, 11.631], [-9.629, -8.163, 11.629], [-3.959, -5.513, 13.517], [-7.374, -0.54, 13.601], [-4.633, -0.715, 13.776], [-7.8, -5.52, 13.459], [-4.96, -9.255, 13.804], [-5.92, -3.901, 13.619], [-2.077, -3.818, 13.73], [-9.836, -9.354, 13.794], [-7.273, -9.641, 14.876], [-9.723, -6.132, 15.124], [-3.038, -2.036, 15.459], [-4.218, -7.468, 15.367], [-7.911, -2.483, 15.081], [-5.643, -5.345, 15.877], [-7.387, -7.169, 15.452], [-5.25, -11.052, 15.848], [-5.468, -2.651, 15.971], [-1.5, -4.16, 16.523], [-9.518, -8.734, 16.2], [-7.457, -5.577, 17.854], [-3.533, -3.415, 17.833], [-7.37, -1.56, 17.57], [-7.386, -10.192, 17.426], [-3.733, -7.9, 17.824], [-4.81, -1.194, 18.32], [-4.689, -10.132, 18.251], [-8.57, -7.751, 18.381], [-4.756, -5.497, 18.454], [-8.534, -3.29, 18.993], [-6.605, -4.704, 20.231], [-3.096, -2.199, 20.169], [-10.467, -11.145, 19.909], [-6.734, -9.111, 19.734], [-2.761, -6.78, 19.966], [-7.022, -2.331, 21.303], [-5.266, -11.318, 20.661], [-9.282, -9.098, 20.689], [-5.376, -7.169, 20.57], [-2.036, -4.606, 20.922], [-7.304, -6.271, 22.147], [-4.593, -3.667, 21.613], [-8.524, -2.086, 23.336], [-7.384, -10.253, 22.158], [-3.546, -8.132, 22.247], [-5.062, -1.299, 22.736], [-4.903, -10.128, 22.957], [-8.615, -8.121, 23.18], [-4.767, -5.785, 23.007], [-8.971, -4.636, 23.319]]}, "structure_relaxed_in_r2scan": {"lattice_angstrom": [[-7.707, 0.0, 0.0], [-3.854, -10.9, 0.0], [-1.07, 3.172, 40.783]], "species": ["Ga", "Ga", "Ga", "Ga", "Ga", "Ga", "Ga", "Ga", "Ga", "Ga", "Ga", "Ga", "Ga", "Ga", "Ga", "Ga", "Ga", "Ga", "Ga", "Ga", "Ga", "Ga", "P", "Ga", "P", "P", "P", "P", "P", "P", "P", "Ga", "Ga", "Ga", "Ga", "Ga", "Ga", "Ga", "Ga", "P", "P", "P", "P", "Ga", "P", "Ga", "P", "Ga", "P", "Ga", "P", "Ga", "P", "Ga", "P", "Ga", "P", "Ga", "P", "Ga", "P", "Ga", "P", "Ga", "P", "Ga", "P", "Ga", "P", "Ga", "P", "Ga", "P", "Ga", "P", "Ga", "P", "Ga", "P", "Ga", "P", "Ga", "P", "Ga", "P", "Ga", "P", "Ga", "P", "Ga", "P", "Ga", "P", "Ga", "P", "Ga", "P", "Ga", "P", "P", "P", "P", "P", "Ga", "Ga", "Ga", "Ga", "Ga", "Ga", "Ga", "Ga", "P", "P", "P", "P", "P", "P", "Ga", "P", "Ga", "P", "Ga", "Ga", "Ga", "Ga", "Ga", "Ga", "Ga", "Ga", "Ga", "Ga", "Ga", "Ga", "Ga", "Ga", "Ga", "Ga", "Ga", "Ga", "Ga", "Ga", "Ga", "Ga", "Ga", "Ga", "Ga", "Ga", "Ga", "Ga", "Ga", "Ga", "Ga", "Ga", "Ga", "Ga", "Ga", "Ga", "Ga", "Ga", "Ga", "Ga", "Ga", "Ga", "Ga", "Ga", "Ga", "Ga", "Ga", "Ga", "Ga", "Ga", "Ga"], "cartesian_positions_angstrom": [[-9.349, -9.737, -16.466], [-1.862, -4.257, -16.421], [-5.729, -3.418, -16.329], [-1.844, -0.212, -15.479], [-5.646, -8.443, -16.12], [-3.599, -6.558, -16.308], [-5.936, -5.925, -15.359], [-3.552, -2.235, -15.454], [-5.748, -0.879, -14.961], [-7.942, -2.167, -15.191], [-9.221, -7.407, -15.177], [-9.509, -9.478, -13.712], [-1.702, -3.827, -13.813], [-6.164, -3.913, -13.754], [-5.887, -9.3, -13.72], [-3.732, -0.298, -13.502], [-3.735, -5.453, -13.716], [-7.75, -0.044, -13.426], [-7.9, -5.929, -13.661], [-5.748, -8.118, -11.579], [-9.628, -8.193, -11.538], [-5.795, -2.749, -11.567], [-3.81, -6.758, -11.654], [-1.885, -2.75, -11.552], [-7.703, -1.351, -11.478], [-3.828, -1.437, -11.482], [-7.711, -6.831, -11.511], [-5.762, -9.512, -9.657], [-9.631, -9.546, -9.614], [-5.769, -4.102, -9.639], [-1.91, -4.102, -9.629], [-3.834, -5.452, -9.668], [-3.832, 0.018, -9.626], [-7.706, 0.017, -9.58], [-7.7, -5.444, -9.61], [-5.771, -8.173, -7.713], [-5.766, -2.723, -7.715], [-9.625, -8.168, -7.7], [-1.924, -2.724, -7.707], [-3.845, -6.812, -7.727], [-3.842, -1.354, -7.705], [-7.702, -1.372, -7.687], [-7.697, -6.816, -7.697], [-7.701, -5.447, -5.778], [-9.631, -9.538, -5.778], [-3.85, -5.453, -5.789], [-5.774, -9.537, -5.784], [-3.848, 0.003, -5.776], [-5.774, -4.087, -5.784], [0.004, 0.0, -5.772], [-1.924, -4.09, -5.782], [-5.781, -2.725, -3.854], [-7.708, -6.812, -3.854], [-1.927, -2.725, -3.854], [-3.854, -6.812, -3.854], [-5.781, -8.175, -3.854], [-3.854, -1.362, -3.854], [-9.634, -8.175, -3.854], [-7.708, -1.362, -3.854], [-3.854, 0.0, -1.927], [-5.781, -4.088, -1.927], [0.0, 0.0, -1.927], [-1.927, -4.088, -1.927], [-3.854, -5.45, -1.927], [-5.781, -9.538, -1.927], [-7.708, -5.45, -1.927], [-9.634, -9.538, -1.927], [-5.781, -8.175, 0.0], [-3.854, -1.362, 0.0], [-9.634, -8.175, 0.0], [-7.708, -1.362, 0.0], [-1.927, -2.725, 0.0], [-3.854, -6.812, 0.0], [-5.781, -2.725, 0.0], [-7.708, -6.812, 0.0], [-3.854, -5.45, 1.927], [-5.781, -9.538, 1.927], [-7.708, -5.45, 1.927], [-9.634, -9.538, 1.927], [-7.708, 0.0, 1.927], [-1.927, -4.088, 1.927], [-3.854, 0.0, 1.927], [-5.781, -4.088, 1.927], [-1.927, -2.725, 3.854], [-3.854, -6.812, 3.854], [-5.781, -2.725, 3.854], [-7.708, -6.812, 3.854], [-9.634, -8.175, 3.854], [-7.708, -1.362, 3.854], [-5.781, -8.175, 3.854], [-3.854, -1.362, 3.854], [-7.712, 0.003, 5.772], [-1.935, -4.083, 5.782], [-3.857, -0.008, 5.791], [-5.784, -4.087, 5.774], [-7.715, -5.445, 5.776], [-9.636, -9.544, 5.782], [-3.859, -5.45, 5.776], [-5.787, -9.541, 5.78], [-3.863, -6.828, 7.688], [-7.711, -1.355, 7.696], [-3.863, -1.354, 7.74], [-7.724, -6.824, 7.688], [-5.788, -2.717, 7.693], [-5.796, -8.178, 7.71], [-1.93, -2.714, 7.709], [-9.645, -8.184, 7.71], [-3.853, -5.448, 9.589], [-3.887, 0.038, 9.669], [-7.726, 0.034, 9.601], [-7.716, -5.488, 9.622], [-5.795, -4.135, 9.576], [-1.928, -4.105, 9.619], [-5.799, -9.528, 9.646], [-9.661, -9.506, 9.667], [-7.74, -1.401, 11.454], [-3.914, -1.354, 11.585], [-5.804, -2.739, 11.436], [-3.852, -6.776, 11.513], [-1.977, -2.716, 11.514], [-7.652, -6.872, 11.544], [-5.702, -8.256, 11.637], [-9.63, -8.157, 11.629], [-3.942, -5.574, 13.539], [-7.422, -0.518, 13.592], [-4.66, -0.736, 13.792], [-7.732, -5.536, 13.455], [-5.008, -9.253, 13.823], [-5.886, -3.866, 13.659], [-2.035, -3.863, 13.72], [-9.875, -9.339, 13.799], [-7.305, -9.636, 14.877], [-9.668, -6.133, 15.116], [-2.997, -2.092, 15.387], [-4.196, -7.466, 15.356], [-7.95, -2.422, 15.113], [-5.576, -5.29, 15.887], [-7.275, -7.17, 15.464], [-5.292, -11.012, 15.859], [-5.468, -2.53, 15.954], [-1.466, -4.135, 16.569], [-9.506, -8.684, 16.2], [-7.434, -5.616, 17.854], [-3.587, -3.442, 17.737], [-7.438, -1.584, 17.577], [-7.421, -10.185, 17.468], [-3.759, -7.903, 17.828], [-4.818, -1.232, 18.305], [-4.739, -10.109, 18.303], [-8.547, -7.786, 18.441], [-4.723, -5.52, 18.498], [-8.524, -3.336, 19.058], [-6.566, -4.759, 20.266], [-3.073, -2.261, 20.131], [-10.515, -11.108, 19.82], [-6.764, -9.17, 19.806], [-2.743, -6.778, 19.961], [-6.95, -2.357, 21.192], [-5.312, -11.349, 20.738], [-9.334, -9.102, 20.73], [-5.4, -7.197, 20.594], [-2.039, -4.659, 21.017], [-7.288, -6.237, 22.232], [-4.556, -3.636, 21.644], [-8.458, -2.006, 23.235], [-7.44, -10.208, 22.257], [-3.569, -8.084, 22.229], [-5.096, -1.297, 22.756], [-4.914, -10.079, 23.004], [-8.6, -8.115, 23.24], [-4.749, -5.73, 23.047], [-8.921, -4.584, 23.411]]}}, {"contact_face": "(001)", "contact_strains_percent": [1.5, -2.4], "area_angstrom2": 84.0, "formula": "Ga118P53", "electron_barrier_eV": 1.43, "hole_barrier_eV": 0.81, "interface_energy_J_per_m2": 0.96, "k_mesh": [4, 4, 1], "largest_force_eV_per_angstrom": 0.055, "relaxation_settled": true, "thickest_mixed_layer_angstrom": 0.0, "contact_atoms": 66, "contact_atoms_over_3.6_angstrom_from_the_semiconductors": 49, "structure_from_the_learned_potential": {"lattice_angstrom": [[-7.707, 0.0, 0.0], [-3.854, -10.9, 0.0], [2.305, -1.828, 40.872]], "species": ["Ga", "Ga", "Ga", "Ga", "Ga", "Ga", "Ga", "Ga", "Ga", "Ga", "Ga", "Ga", "Ga", "Ga", "Ga", "Ga", "Ga", "Ga", "Ga", "P", "P", "Ga", "Ga", "Ga", "P", "P", "P", "P", "P", "Ga", "Ga", "P", "Ga", "Ga", "Ga", "Ga", "Ga", "Ga", "P", "P", "P", "P", "Ga", "P", "Ga", "P", "Ga", "P", "Ga", "P", "Ga", "P", "Ga", "P", "Ga", "P", "Ga", "P", "Ga", "P", "Ga", "P", "Ga", "P", "Ga", "P", "Ga", "P", "Ga", "P", "Ga", "P", "Ga", "P", "Ga", "P", "Ga", "P", "Ga", "P", "Ga", "P", "Ga", "P", "Ga", "P", "Ga", "P", "Ga", "P", "Ga", "P", "Ga", "P", "Ga", "P", "Ga", "P", "P", "P", "P", "P", "Ga", "Ga", "Ga", "Ga", "Ga", "Ga", "Ga", "Ga", "P", "P", "P", "P", "P", "P", "Ga", "P", "Ga", "Ga", "P", "Ga", "P", "Ga", "Ga", "Ga", "Ga", "Ga", "Ga", "Ga", "Ga", "Ga", "Ga", "Ga", "Ga", "Ga", "Ga", "Ga", "Ga", "Ga", "Ga", "Ga", "Ga", "Ga", "Ga", "Ga", "Ga", "Ga", "Ga", "Ga", "Ga", "Ga", "Ga", "Ga", "Ga", "Ga", "Ga", "Ga", "Ga", "Ga", "Ga", "Ga", "Ga", "Ga", "Ga", "Ga", "Ga", "Ga", "Ga", "Ga", "Ga"], "cartesian_positions_angstrom": [[-11.186, -9.842, -16.234], [-8.903, -3.681, -15.96], [-6.887, -8.856, -15.962], [-9.215, -7.753, -15.518], [-6.752, -2.504, -15.362], [-3.571, -2.43, -15.405], [-6.347, -5.214, -15.163], [-1.9, -0.46, -15.528], [-5.256, -0.421, -15.43], [-4.677, -7.497, -15.385], [-7.645, -0.501, -13.759], [-9.862, -9.433, -13.701], [-8.438, -5.951, -13.874], [-4.978, -3.751, -13.613], [-5.547, -9.392, -13.724], [-2.258, -3.838, -13.639], [-3.616, -5.964, -13.727], [-7.65, -10.75, -13.294], [-5.692, -2.709, -11.528], [-7.765, -6.8, -11.671], [-7.653, -1.404, -11.566], [-1.91, -2.684, -11.53], [-5.824, -8.16, -11.564], [-9.628, -8.243, -11.51], [-3.852, -6.872, -11.557], [-3.804, -1.281, -11.429], [-5.769, -4.1, -9.64], [-1.921, -4.08, -9.642], [-5.77, -9.51, -9.629], [-7.713, -5.45, -9.702], [-7.699, 0.01, -9.653], [-9.626, -9.547, -9.578], [-3.839, -5.443, -9.656], [-3.831, 0.045, -9.529], [-5.783, -2.734, -7.707], [-1.92, -2.736, -7.697], [-5.762, -8.151, -7.7], [-9.632, -8.153, -7.684], [-7.699, -6.801, -7.744], [-7.71, -1.366, -7.723], [-3.842, -6.792, -7.712], [-3.848, -1.38, -7.67], [-7.702, -5.457, -5.79], [-9.631, -9.538, -5.776], [-3.851, -5.442, -5.776], [-5.778, -9.533, -5.785], [-3.849, 0.004, -5.766], [-5.782, -4.088, -5.778], [0.002, 0.0, -5.785], [-1.918, -4.094, -5.774], [-5.781, -2.725, -3.854], [-7.708, -6.812, -3.854], [-1.927, -2.725, -3.854], [-3.854, -6.812, -3.854], [-5.781, -8.175, -3.854], [-3.854, -1.362, -3.854], [-9.634, -8.175, -3.854], [-7.708, -1.362, -3.854], [-3.854, 0.0, -1.927], [-5.781, -4.088, -1.927], [0.0, 0.0, -1.927], [-1.927, -4.088, -1.927], [-3.854, -5.45, -1.927], [-5.781, -9.538, -1.927], [-7.708, -5.45, -1.927], [-9.634, -9.538, -1.927], [-5.781, -8.175, 0.0], [-3.854, -1.362, 0.0], [-9.634, -8.175, 0.0], [-7.708, -1.362, 0.0], [-1.927, -2.725, 0.0], [-3.854, -6.812, 0.0], [-5.781, -2.725, 0.0], [-7.708, -6.812, 0.0], [-3.854, -5.45, 1.927], [-5.781, -9.538, 1.927], [-7.708, -5.45, 1.927], [-9.634, -9.538, 1.927], [-7.708, 0.0, 1.927], [-1.927, -4.088, 1.927], [-3.854, 0.0, 1.927], [-5.781, -4.088, 1.927], [-1.927, -2.725, 3.854], [-3.854, -6.812, 3.854], [-5.781, -2.725, 3.854], [-7.708, -6.812, 3.854], [-9.634, -8.175, 3.854], [-7.708, -1.362, 3.854], [-5.781, -8.175, 3.854], [-3.854, -1.362, 3.854], [-7.705, 0.003, 5.769], [-1.936, -4.091, 5.776], [-3.863, -0.004, 5.786], [-5.783, -4.095, 5.781], [-7.715, -5.45, 5.785], [-9.636, -9.532, 5.79], [-3.857, -5.456, 5.784], [-5.786, -9.547, 5.765], [-7.71, -1.378, 7.672], [-3.867, -1.367, 7.722], [-7.716, -6.808, 7.719], [-3.864, -6.822, 7.71], [-5.797, -8.176, 7.679], [-9.637, -8.175, 7.731], [-1.936, -2.726, 7.699], [-5.786, -2.738, 7.712], [-7.706, 0.014, 9.559], [-3.885, -0.001, 9.659], [-7.716, -5.449, 9.658], [-3.86, -5.469, 9.643], [-5.793, -9.556, 9.576], [-1.941, -4.1, 9.622], [-9.656, -9.521, 9.675], [-5.783, -4.106, 9.654], [-3.881, -1.394, 11.594], [-7.701, -1.345, 11.455], [-1.936, -2.694, 11.5], [-7.726, -6.895, 11.54], [-5.759, -8.179, 11.471], [-5.818, -2.745, 11.571], [-3.866, -6.776, 11.608], [-9.685, -8.226, 11.679], [-5.715, -9.624, 13.304], [-3.798, -0.023, 13.514], [-7.687, -0.089, 13.462], [-7.782, -6.013, 13.69], [-4.016, -5.267, 13.508], [-9.597, -9.483, 13.843], [-1.507, -3.87, 13.624], [-6.259, -3.899, 13.782], [-8.002, -1.957, 15.046], [-9.801, -5.802, 15.304], [-3.879, -1.087, 15.828], [-5.788, -8.591, 15.396], [-8.256, -7.973, 15.537], [-6.251, -5.713, 15.769], [-4.084, -6.804, 16.39], [-10.794, -9.195, 16.089], [-2.403, -3.284, 15.99], [-5.694, -2.831, 16.048], [-1.588, 0.171, 16.85], [-4.107, -4.33, 17.754], [-8.159, -6.427, 17.638], [-4.201, -8.43, 18.627], [-4.098, 0.216, 18.16], [-7.789, -2.106, 17.637], [-6.647, -4.341, 18.22], [-2.682, -6.246, 18.775], [-6.759, -8.414, 18.636], [-6.639, 0.173, 18.169], [-2.53, -2.038, 18.292], [-2.73, -3.924, 20.225], [-6.48, -6.065, 20.231], [-10.404, -8.12, 20.876], [-2.723, 0.501, 20.63], [-6.648, -1.78, 20.165], [-7.982, -3.919, 20.682], [-4.156, -5.926, 21.128], [-7.913, -8.022, 21.105], [-0.19, 0.49, 20.546], [-4.146, -1.662, 20.33], [-4.173, -3.532, 22.481], [-8.128, -5.704, 22.731], [-4.037, -7.711, 23.188], [-4.048, 0.976, 22.903], [-8.007, -1.327, 22.759], [-6.602, -3.502, 23.002], [-2.796, -5.425, 23.625], [-6.533, -7.738, 23.484], [-6.617, 0.93, 22.888], [-2.83, -1.363, 22.857]]}, "structure_relaxed_in_r2scan": {"lattice_angstrom": [[-7.707, 0.0, 0.0], [-3.854, -10.9, 0.0], [2.376, -1.778, 40.891]], "species": ["Ga", "Ga", "Ga", "Ga", "Ga", "Ga", "Ga", "Ga", "Ga", "Ga", "Ga", "Ga", "Ga", "Ga", "Ga", "Ga", "Ga", "Ga", "Ga", "P", "P", "Ga", "Ga", "Ga", "P", "P", "P", "P", "P", "Ga", "Ga", "P", "Ga", "Ga", "Ga", "Ga", "Ga", "Ga", "P", "P", "P", "P", "Ga", "P", "Ga", "P", "Ga", "P", "Ga", "P", "Ga", "P", "Ga", "P", "Ga", "P", "Ga", "P", "Ga", "P", "Ga", "P", "Ga", "P", "Ga", "P", "Ga", "P", "Ga", "P", "Ga", "P", "Ga", "P", "Ga", "P", "Ga", "P", "Ga", "P", "Ga", "P", "Ga", "P", "Ga", "P", "Ga", "P", "Ga", "P", "Ga", "P", "Ga", "P", "Ga", "P", "Ga", "P", "P", "P", "P", "P", "Ga", "Ga", "Ga", "Ga", "Ga", "Ga", "Ga", "Ga", "P", "P", "P", "P", "P", "P", "Ga", "P", "Ga", "Ga", "P", "Ga", "P", "Ga", "Ga", "Ga", "Ga", "Ga", "Ga", "Ga", "Ga", "Ga", "Ga", "Ga", "Ga", "Ga", "Ga", "Ga", "Ga", "Ga", "Ga", "Ga", "Ga", "Ga", "Ga", "Ga", "Ga", "Ga", "Ga", "Ga", "Ga", "Ga", "Ga", "Ga", "Ga", "Ga", "Ga", "Ga", "Ga", "Ga", "Ga", "Ga", "Ga", "Ga", "Ga", "Ga", "Ga", "Ga", "Ga", "Ga", "Ga"], "cartesian_positions_angstrom": [[-11.127, -9.935, -16.182], [-8.874, -3.706, -15.963], [-7.201, -8.851, -16.033], [-9.653, -7.599, -15.421], [-6.691, -2.472, -15.325], [-3.606, -2.458, -15.46], [-6.317, -5.24, -15.173], [-1.833, -0.493, -15.54], [-5.082, -0.341, -15.468], [-4.802, -7.536, -15.487], [-7.62, -0.566, -13.735], [-9.842, -9.47, -13.682], [-8.4, -5.933, -13.891], [-4.997, -3.801, -13.614], [-5.535, -9.384, -13.82], [-2.303, -3.816, -13.685], [-3.622, -5.992, -13.794], [-7.614, -10.724, -13.271], [-5.664, -2.714, -11.533], [-7.776, -6.804, -11.68], [-7.629, -1.41, -11.536], [-1.891, -2.694, -11.566], [-5.83, -8.18, -11.606], [-9.638, -8.25, -11.502], [-3.858, -6.881, -11.594], [-3.782, -1.268, -11.436], [-5.764, -4.103, -9.639], [-1.927, -4.082, -9.657], [-5.761, -9.502, -9.64], [-7.716, -5.445, -9.713], [-7.696, 0.013, -9.642], [-9.623, -9.547, -9.566], [-3.84, -5.453, -9.681], [-3.821, 0.052, -9.53], [-5.781, -2.734, -7.711], [-1.92, -2.74, -7.71], [-5.761, -8.147, -7.712], [-9.627, -8.148, -7.683], [-7.695, -6.795, -7.747], [-7.709, -1.367, -7.72], [-3.839, -6.79, -7.721], [-3.846, -1.378, -7.674], [-7.701, -5.454, -5.794], [-9.63, -9.536, -5.775], [-3.85, -5.442, -5.783], [-5.775, -9.53, -5.789], [-3.848, 0.005, -5.769], [-5.78, -4.087, -5.777], [0.002, -0.001, -5.787], [-1.919, -4.091, -5.777], [-5.781, -2.725, -3.854], [-7.708, -6.812, -3.854], [-1.927, -2.725, -3.854], [-3.854, -6.812, -3.854], [-5.781, -8.175, -3.854], [-3.854, -1.362, -3.854], [-9.634, -8.175, -3.854], [-7.708, -1.362, -3.854], [-3.854, 0.0, -1.927], [-5.781, -4.088, -1.927], [0.0, 0.0, -1.927], [-1.927, -4.088, -1.927], [-3.854, -5.45, -1.927], [-5.781, -9.538, -1.927], [-7.708, -5.45, -1.927], [-9.634, -9.538, -1.927], [-5.781, -8.175, 0.0], [-3.854, -1.362, 0.0], [-9.634, -8.175, 0.0], [-7.708, -1.362, 0.0], [-1.927, -2.725, 0.0], [-3.854, -6.812, 0.0], [-5.781, -2.725, 0.0], [-7.708, -6.812, 0.0], [-3.854, -5.45, 1.927], [-5.781, -9.538, 1.927], [-7.708, -5.45, 1.927], [-9.634, -9.538, 1.927], [-7.708, 0.0, 1.927], [-1.927, -4.088, 1.927], [-3.854, 0.0, 1.927], [-5.781, -4.088, 1.927], [-1.927, -2.725, 3.854], [-3.854, -6.812, 3.854], [-5.781, -2.725, 3.854], [-7.708, -6.812, 3.854], [-9.634, -8.175, 3.854], [-7.708, -1.362, 3.854], [-5.781, -8.175, 3.854], [-3.854, -1.362, 3.854], [-7.71, 0.006, 5.768], [-1.938, -4.087, 5.78], [-3.865, -0.002, 5.788], [-5.785, -4.092, 5.785], [-7.717, -5.446, 5.785], [-9.639, -9.531, 5.794], [-3.859, -5.455, 5.789], [-5.789, -9.539, 5.772], [-7.716, -1.373, 7.675], [-3.872, -1.358, 7.73], [-7.72, -6.798, 7.723], [-3.866, -6.812, 7.728], [-5.8, -8.165, 7.686], [-9.64, -8.164, 7.73], [-1.944, -2.722, 7.706], [-5.79, -2.733, 7.717], [-7.714, 0.031, 9.551], [-3.892, 0.014, 9.664], [-7.729, -5.444, 9.669], [-3.864, -5.456, 9.668], [-5.8, -9.539, 9.589], [-1.946, -4.086, 9.638], [-9.665, -9.508, 9.677], [-5.792, -4.099, 9.659], [-3.894, -1.37, 11.604], [-7.708, -1.327, 11.443], [-1.937, -2.672, 11.52], [-7.753, -6.894, 11.555], [-5.771, -8.152, 11.481], [-5.832, -2.732, 11.575], [-3.886, -6.743, 11.662], [-9.715, -8.229, 11.696], [-5.697, -9.58, 13.323], [-3.755, -0.016, 13.538], [-7.698, -0.092, 13.449], [-7.782, -5.986, 13.691], [-4.038, -5.283, 13.615], [-9.602, -9.491, 13.922], [-1.57, -3.885, 13.637], [-6.266, -3.882, 13.774], [-8.009, -2.015, 14.986], [-9.79, -5.825, 15.315], [-3.982, -1.083, 15.851], [-5.771, -8.578, 15.438], [-8.225, -7.95, 15.52], [-6.251, -5.631, 15.758], [-4.092, -6.747, 16.38], [-10.857, -9.18, 16.127], [-2.448, -3.275, 15.981], [-5.739, -2.825, 16.07], [-1.576, -0.055, 16.467], [-4.124, -4.391, 17.768], [-8.114, -6.498, 17.681], [-4.135, -8.388, 18.655], [-4.01, 0.169, 18.168], [-7.817, -2.052, 17.624], [-6.681, -4.297, 18.263], [-2.59, -6.224, 18.87], [-6.693, -8.439, 18.636], [-6.549, 0.208, 18.192], [-2.552, -2.051, 18.293], [-2.723, -3.944, 20.186], [-6.431, -6.06, 20.163], [-10.337, -8.121, 20.926], [-2.662, 0.529, 20.607], [-6.624, -1.766, 20.072], [-7.99, -3.884, 20.768], [-4.152, -5.923, 21.197], [-7.848, -8.003, 21.164], [-0.158, 0.511, 20.522], [-4.149, -1.676, 20.353], [-4.121, -3.546, 22.476], [-8.06, -5.72, 22.759], [-4.056, -7.769, 23.215], [-4.105, 0.892, 22.865], [-8.015, -1.407, 22.545], [-6.54, -3.498, 23.055], [-2.743, -5.44, 23.638], [-6.566, -7.805, 23.534], [-6.639, 0.838, 22.848], [-2.792, -1.356, 22.804]]}}], "notes_on_the_results": {"notes": ["in cells 1 and 2 the thin contact has sheared, changed its structure or lost its order, as most atoms in its middle have left its crystal's sites, and the interface energy includes what that gained"]}, "run_times": ["structure search with the learned potential PET-MAD, 5 runs (158 to 172 atoms): 488 to 941 s each on 16 vCPUs (AMD EPYC, Intel Xeon).", "r²SCAN relaxation in our DFT code, 4 runs (158 to 172 atoms): 252 to 957 s each on 16 vCPUs (AMD EPYC, Intel Xeon).", "r²SCAN single point in our DFT code (158 atoms): 671 s on 16 vCPUs (Intel Xeon).", "r²SCAN single point in our DFT code (159 atoms): 106 s on 16 vCPUs (AMD EPYC).", "r²SCAN single point in our DFT code, 2 runs (171 to 172 atoms): 219 to 241 s each on 60 vCPUs (AMD EPYC)."]}